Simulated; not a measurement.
{"formula": "TlAg2(CO3)2", "space_group": "P-1", "property": "magnetic ground state among collinear orders", "method": {"name": "r²SCAN", "program": "dft", "known_error": "On insulators without a U in our tests, it told rightly whether a magnet has a net moment or is an antiferromagnet in 124 of 135, missed measured ordered moments by 0.4 μB on average, and gave an order to 9 of 22 that really have none. Its competing phases and elements may have used any of our builds. Put on one zero, their energies agreed within 0.13 meV per atom in nine of ten, but about one magnetic run in fifty ended in another state."}, "notes": ["The moments are spins alone, and a site's is that within a sphere whose radius is about 0.4 of its atom's shortest bond.", "A label such as O2 counts that element's sites, in the structure's order.", "The values leave out spin–orbit coupling."], "caution": "Some of these results are doubtful; see the notes after them.", "values": {"magnetic_order": "antiferromagnetic", "kind_of_order_is_decided_in_this_method": false, "net_moment_μB_per_formula_unit": 0.0, "site_moments_μB": {"Ag": [0.13, -0.13], "O2": [0.08, -0.08], "O3": [0.04, -0.04]}, "list_of_orders": [{"order": "the ground state's order", "energy_meV_per_magnetic_atom": -13.0}, {"order": "no moments", "energy_meV_per_magnetic_atom": 0}]}, "structure": {"cell": {"a": 5.645, "b": 5.81, "c": 6.16, "alpha": 118.91, "beta": 101.68, "gamma": 100.48}, "sites": [["Tl", "1a", 0, 0, 0], ["Ag", "2i", 0.287, 0.6655, 0.411], ["C", "2i", 0.2624, 0.2795, 0.7012], ["O", "2i", 0.0618, 0.2988, 0.763], ["O", "2i", 0.3228, 0.3658, 0.5535], ["O", "2i", 0.4106, 0.1741, 0.7799]], "relaxed_in": "r²SCAN", "starting_structure": "a calculated one from the Alexandria database"}, "ground_state": {"method": "r²SCAN", "program": "dft", "energy_above_hull_meV_per_atom": 72}, "notes_on_the_results": {"notes": ["A second start reached a lower form with another magnetic state, so the kind of order isn't decided.", "By their coarse meshes of k-points, the list's energies can be several meV off.", "Started from a learned potential's guess instead, DFT relaxes the crystal into another form, with space group P-1 and 14.45 Å³ per atom, which is 31 meV per atom lower, and which the energy above the hull doesn't count. That form has no moments.", "Spins are parallel out to 3.68 Å, and opposed in all of the Ag–Ag pairs at 4.08 Å and in none at 4.64 Å. The spins form (101) layers 1.2 to 1.9 Å apart, two up and two down.", "This is the lowest state found from eight collinear starts. The list's distances and energies, per Ag, are from rougher runs with fewer k-points, on the structure relaxed from parallel spins. With the two compared states relaxed and with the full k-points, this state lies 10.2 meV per Ag below the state without moments. In the list, the state at 0 is a metal.", "In r²SCAN, a gap as narrow as this crystal's is often half the real one, or less."]}}